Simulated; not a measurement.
{"material": "amorphous Al₀.₉Ba₀.₁O₁.₀₅N₀.₂₆ on 4H-SiC", "family": "amorphous insulators on GaN and silicon carbide", "design": {"channel": "4H-SiC", "host": "Al", "guest": "Ba", "share": 0.1, "nitrogen": 0.2}, "what": "one cell of amorphous Al₀.₉Ba₀.₁O₁.₀₅N₀.₂₆", "formula": "Al48Ba5N14O56", "method": "Quenched from the melt with the learned potential PET-MAD, which also gave the vibrations, and relaxed with its cell in r²SCAN (our DFT code). The gap with vibrations is from one snapshot, so its difference from the gap at rest is noisy. A gap is at Γ. It passes over one filled level for every 20 anions, and up to as many empty ones that are spread over fewer than ten atoms. Our DFT code is version 0.2.0, and VASP is version 6.6.1, in our patched build r10. PET-MAD gives forces in two ways, as the gradient of its energy and by a quicker direct prediction, which needn't agree with it. This cell was quenched with the gradient, and the glasses in the method's own check against measurements with the direct forces. The optical permittivity is from r²SCAN in VASP.", "check_against_measurements": {"summary": "Barriers for holes were compared with 18 photoemission values from three groups, mostly of simple oxides on GaN. A change of insulator within one group's values was 0.63 eV off, against 1.03 eV for predicting no change, but among the metal oxides alone it was hardly better than predicting no change. Barriers for electrons failed the same check (1.6 eV off, no better than no change), and oxynitrides, the interface's own dipole and the other properties are unchecked.", "properties": {"barrier for holes": {"bar": "missed, with an error in a change of 0.63 eV, where 0.5 was allowed and predicting no change gives 1.03", "least_change_taken_as_resolved": "0.65 eV"}}, "failed": {"barrier for electrons": "an error in a change of 1.63 eV, against a bar of 0.50 and 1.60 for predicting no change"}}, "known_limit": "Against 12 measured cases on GaN and SiC, ten of this method's conduction edges were within about 0.8 eV, as often high as low. MgO's was about 3 eV too low, and that of an oxide of Al and Ti 1.5 eV too high. So a change in the barrier for electrons between insulators was no better than predicting none.", "caveats": ["By our own rule, a cell is partly crystallised if its cations' strongest Bragg peak is over half a perfect crystal's. Glassy ones have 0.15 to 0.4 of it, and some lie between.", "The hybrid's gaps of these glasses can miss those of real films by about 2 eV either way. Silica's is 9.9 eV against a measured 8.9 (Afanas'ev and Stesmans, 2000), and MgO's barriers on GaN are 2.3 eV for holes and 0.1 for electrons, against a measured 1.2 and 2.8 (Supardan and colleagues, 2019)."], "quench_ps": 13.8, "partly_crystallised": false, "density_g_cm3": 3.22, "optical_permittivity_zz": 2.94, "gap_ev": {"r2scan": 3.685, "hse06": 4.58, "dielectric_dependent_pbe0": 6.101, "dielectric_dependent_pbe0_with_vibrations": 5.82}, "cations": {"Al": {"anions_around": 4.188, "median_bond_angstrom": 1.816}, "Ba": {"anions_around": 6.0, "median_bond_angstrom": 2.864}}, "largest_force_left_ev_angstrom": 0.051, "structure_from_learned_potential": {"lattice_angstrom": [[11.662, 0.0, 0.0], [0.0, 11.662, 0.0], [0.0, 0.0, 11.662]], "sites_fractional": [["Al", 0.3247, 0.3896, 0.3034], ["O", 0.7635, 0.4782, 0.7385], ["O", 0.0836, 0.3937, 0.8407], ["O", 0.8448, 0.9314, 0.3209], ["Al", 0.2055, 0.4647, 0.7828], ["Al", 0.8688, 0.6177, 0.0255], ["O", 0.02, 0.0965, 0.2831], ["Al", 0.7211, 0.0534, 0.3396], ["Al", 0.3424, 0.8418, 0.2928], ["Al", 0.8507, 0.4086, 0.4085], ["Al", 0.6335, 0.0202, 0.9453], ["O", 0.8185, 0.1116, 0.4498], ["O", 0.938, 0.8825, 0.7294], ["O", 0.2864, 0.3309, 0.7762], ["Ba", 0.5204, 0.3554, 0.7619], ["Al", 0.6112, 0.6885, 0.2436], ["Al", 0.937, 0.1507, 0.1627], ["O", 0.4985, 0.0384, 0.6055], ["Al", 0.886, 0.7912, 0.2346], ["Al", 0.1289, 0.0026, 0.226], ["N", 0.2566, 0.5463, 0.9138], ["Al", 0.6799, 0.1915, 0.1517], ["O", 0.639, 0.9576, 0.4368], ["O", 0.8619, 0.5032, 0.1315], ["O", 0.9477, 0.0582, 0.0464], ["O", 0.8459, 0.3284, 0.541], ["O", 0.3454, 0.4815, 0.1638], ["Al", 0.7325, 0.784, 0.0076], ["O", 0.3331, 0.8847, 0.1298], ["O", 0.9891, 0.5988, 0.9425], ["Ba", 0.1257, 0.3451, 0.5106], ["O", 0.1901, 0.5313, 0.6513], ["O", 0.6084, 0.4159, 0.5444], ["Al", 0.1236, 0.8454, 0.4218], ["O", 0.1925, 0.671, 0.1], ["O", 0.1644, 0.1007, 0.1174], ["O", 0.6005, 0.1308, 0.2698], ["N", 0.3767, 0.6407, 0.546], ["O", 0.8196, 0.5329, 0.4961], ["Al", 0.1226, 0.0535, 0.9739], ["Al", 0.4855, 0.7196, 0.4642], ["N", 0.8775, 0.7769, 0.0788], ["N", 0.4836, 0.361, 0.3053], ["Al", 0.7964, 0.8713, 0.7722], ["Al", 0.379, 0.0174, 0.046], ["Al", 0.2659, 0.2116, 0.1373], ["Ba", 0.8982, 0.2515, 0.8797], ["Al", 0.9844, 0.4142, 0.1795], ["Al", 0.2198, 0.5764, 0.2203], ["Al", 0.4917, 0.987, 0.4673], ["O", 0.3578, 0.7164, 0.7542], ["O", 0.4714, 0.7649, 0.2377], ["Ba", 0.3127, 0.0936, 0.7204], ["N", 0.2213, 0.9536, 0.3435], ["O", 0.7107, 0.9511, 0.6735], ["Al", 0.5828, 0.4543, 0.3987], ["O", 0.6489, 0.338, 0.1291], ["O", 0.7628, 0.7277, 0.7512], ["Al", 0.1315, 0.8553, 0.8165], ["Al", 0.7446, 0.6518, 0.4305], ["O", 0.9576, 0.2867, 0.108], ["N", 0.7615, 0.915, 0.9222], ["O", 0.6901, 0.1347, 0.0183], ["O", 0.2363, 0.8054, 0.9275], ["Al", 0.4742, 0.6705, 0.6723], ["Al", 0.2616, 0.6263, 0.4388], ["O", 0.1679, 0.7294, 0.5138], ["Al", 0.4553, 0.1913, 0.2828], ["Al", 0.568, 0.5892, 0.0102], ["N", 0.2288, 0.4961, 0.3629], ["O", 0.097, 0.1654, 0.8797], ["O", 0.4184, 0.0919, 0.3923], ["O", 0.7728, 0.6978, 0.2848], ["Al", 0.7459, 0.4362, 0.5976], ["O", 0.5538, 0.5829, 0.7649], ["Al", 0.331, 0.4435, 0.0112], ["O", 0.1331, 0.7272, 0.7448], ["Al", 0.824, 0.181, 0.5853], ["Al", 0.3285, 0.6884, 0.8991], ["N", 0.5908, 0.6217, 0.3963], ["Al", 0.2655, 0.109, 0.398], ["Al", 0.7248, 0.4603, 0.1806], ["O", 0.5607, 0.0801, 0.8285], ["O", 0.5587, 0.7722, 0.5921], ["Al", 0.9018, 0.8397, 0.4471], ["O", 0.6989, 0.1933, 0.6663], ["Al", 0.4846, 0.8156, 0.0925], ["Al", 0.6159, 0.0695, 0.6926], ["O", 0.1487, 0.9636, 0.7132], ["Al", 0.2401, 0.6796, 0.6496], ["N", 0.7169, 0.6267, 0.9564], ["Al", 0.9414, 0.0417, 0.3959], ["O", 0.405, 0.1355, 0.1383], ["O", 0.2752, 0.0327, 0.9423], ["O", 0.5119, 0.9493, 0.0168], ["O", 0.996, 0.7728, 0.3445], ["Al", 0.6788, 0.8592, 0.558], ["O", 0.0886, 0.8851, 0.1464], ["O", 0.4862, 0.4524, 0.9942], ["Al", 0.5106, 0.4264, 0.1572], ["O", 0.9418, 0.1257, 0.6575], ["O", 0.8021, 0.1416, 0.2289], ["O", 0.7248, 0.4219, 0.3284], ["N", 0.6013, 0.5547, 0.161], ["Al", 0.0129, 0.9898, 0.6509], ["O", 0.1059, 0.4904, 0.1371], ["O", 0.259, 0.7126, 0.3087], ["N", 0.278, 0.2383, 0.2934], ["Al", 0.9171, 0.917, 0.0], ["O", 0.0513, 0.9216, 0.9264], ["O", 0.9704, 0.3936, 0.3281], ["Al", 0.1216, 0.5694, 0.0024], ["O", 0.6339, 0.7883, 0.1179], ["Ba", 0.9549, 0.6411, 0.6813], ["O", 0.4252, 0.8569, 0.4251], ["Al", 0.1826, 0.2861, 0.8902], ["O", 0.2126, 0.1545, 0.5267], ["Al", 0.7, 0.6044, 0.7997], ["Al", 0.1984, 0.8172, 0.0736], ["N", 0.01, 0.9423, 0.4957], ["O", 0.4563, 0.6987, 0.9902], ["N", 0.7938, 0.7677, 0.5184], ["N", 0.2642, 0.3069, 0.0187]]}, "structure_after_r2scan": {"lattice_angstrom": [[11.591, -0.049, -0.219], [-0.049, 11.538, 0.169], [-0.219, 0.169, 11.859]], "sites_fractional": [["Al", 0.3235, 0.3851, 0.3032], ["O", 0.761, 0.4734, 0.7412], ["O", 0.0776, 0.3948, 0.83], ["O", 0.8413, 0.9328, 0.3225], ["Al", 0.201, 0.469, 0.7822], ["Al", 0.8683, 0.6173, 0.0322], ["O", 0.0217, 0.0916, 0.2766], ["Al", 0.721, 0.0524, 0.34], ["Al", 0.3451, 0.8417, 0.2902], ["Al", 0.8518, 0.4119, 0.4142], ["Al", 0.6364, 0.0239, 0.9428], ["O", 0.8229, 0.1163, 0.445], ["O", 0.9487, 0.8808, 0.7358], ["O", 0.2836, 0.3339, 0.7761], ["Ba", 0.52, 0.353, 0.7684], ["Al", 0.6089, 0.6904, 0.2447], ["Al", 0.9315, 0.1506, 0.1605], ["O", 0.5003, 0.0291, 0.6053], ["Al", 0.8818, 0.7912, 0.2367], ["Al", 0.1272, 0.9979, 0.2187], ["N", 0.2496, 0.549, 0.9138], ["Al", 0.675, 0.1904, 0.1501], ["O", 0.6426, 0.9589, 0.4421], ["O", 0.8591, 0.5046, 0.1406], ["O", 0.9392, 0.0598, 0.0487], ["O", 0.8497, 0.3297, 0.5453], ["O", 0.3431, 0.4779, 0.1641], ["Al", 0.7314, 0.7838, 0.0068], ["O", 0.3317, 0.8888, 0.1234], ["O", 0.9853, 0.5999, 0.9489], ["Ba", 0.1287, 0.3435, 0.5167], ["O", 0.185, 0.5338, 0.6498], ["O", 0.6075, 0.4124, 0.5448], ["Al", 0.1239, 0.8492, 0.421], ["O", 0.1993, 0.671, 0.0986], ["O", 0.1679, 0.0936, 0.1097], ["O", 0.599, 0.127, 0.2676], ["N", 0.3775, 0.6376, 0.551], ["O", 0.8191, 0.5329, 0.5008], ["Al", 0.1312, 0.0547, 0.9654], ["Al", 0.4874, 0.7143, 0.4691], ["N", 0.876, 0.7751, 0.0837], ["N", 0.4832, 0.358, 0.3077], ["Al", 0.8045, 0.87, 0.7777], ["Al", 0.3814, 0.0241, 0.0448], ["Al", 0.2634, 0.2118, 0.1334], ["Ba", 0.8938, 0.2522, 0.8817], ["Al", 0.9829, 0.4141, 0.1881], ["Al", 0.2234, 0.5762, 0.2222], ["Al", 0.4941, 0.9833, 0.4683], ["O", 0.3581, 0.717, 0.7536], ["O", 0.4761, 0.7765, 0.2342], ["Ba", 0.3193, 0.0913, 0.7167], ["N", 0.2222, 0.9513, 0.3386], ["O", 0.7179, 0.949, 0.6752], ["Al", 0.5822, 0.4517, 0.4003], ["O", 0.6441, 0.339, 0.1347], ["O", 0.7701, 0.7249, 0.7583], ["Al", 0.1137, 0.8553, 0.8107], ["Al", 0.7425, 0.6531, 0.4343], ["O", 0.9553, 0.2902, 0.1122], ["N", 0.764, 0.9166, 0.9214], ["O", 0.6861, 0.1418, 0.0165], ["O", 0.2282, 0.8068, 0.9227], ["Al", 0.4735, 0.6703, 0.6761], ["Al", 0.2639, 0.6228, 0.4394], ["O", 0.1721, 0.7294, 0.5075], ["Al", 0.4551, 0.1903, 0.2815], ["Al", 0.5656, 0.5925, 0.0135], ["N", 0.233, 0.4911, 0.3645], ["O", 0.0897, 0.1664, 0.8754], ["O", 0.4204, 0.0901, 0.3915], ["O", 0.7688, 0.7012, 0.2908], ["Al", 0.746, 0.431, 0.6011], ["O", 0.5542, 0.5801, 0.7689], ["Al", 0.3276, 0.4447, 0.0112], ["O", 0.1329, 0.7303, 0.7367], ["Al", 0.8271, 0.1795, 0.5808], ["Al", 0.3226, 0.693, 0.8957], ["N", 0.5879, 0.6212, 0.3965], ["Al", 0.2665, 0.1072, 0.3928], ["Al", 0.7217, 0.461, 0.1869], ["O", 0.5676, 0.0849, 0.8211], ["O", 0.5637, 0.7678, 0.5951], ["Al", 0.9021, 0.8396, 0.4458], ["O", 0.7036, 0.1908, 0.6589], ["Al", 0.484, 0.8196, 0.0885], ["Al", 0.6206, 0.0665, 0.6892], ["O", 0.1509, 0.9678, 0.7154], ["Al", 0.2391, 0.682, 0.6462], ["N", 0.7152, 0.6245, 0.96], ["Al", 0.9437, 0.0455, 0.3918], ["O", 0.4065, 0.1405, 0.1364], ["O", 0.2812, 0.0428, 0.9356], ["O", 0.5128, 0.9561, 0.0143], ["O", 0.995, 0.7759, 0.3455], ["Al", 0.6844, 0.857, 0.5623], ["O", 0.0867, 0.8791, 0.1419], ["O", 0.4817, 0.4554, 0.9988], ["Al", 0.506, 0.4272, 0.1612], ["O", 0.9477, 0.1248, 0.651], ["O", 0.7997, 0.1394, 0.2272], ["O", 0.7236, 0.423, 0.3334], ["N", 0.598, 0.557, 0.1645], ["Al", 0.0168, 0.9906, 0.6461], ["O", 0.1029, 0.4939, 0.1441], ["O", 0.2682, 0.7068, 0.3071], ["N", 0.2772, 0.2338, 0.2863], ["Al", 0.9217, 0.9169, 0.0083], ["O", 0.0512, 0.9243, 0.9291], ["O", 0.9691, 0.3932, 0.3352], ["Al", 0.121, 0.5701, 0.0074], ["O", 0.6335, 0.7863, 0.1123], ["Ba", 0.9536, 0.6319, 0.684], ["O", 0.4285, 0.8526, 0.4236], ["Al", 0.179, 0.2863, 0.8837], ["O", 0.2178, 0.151, 0.5194], ["Al", 0.7021, 0.6008, 0.805], ["Al", 0.1965, 0.8186, 0.0669], ["N", 0.0132, 0.9433, 0.4943], ["O", 0.4526, 0.7033, 0.9885], ["N", 0.7983, 0.7664, 0.5223], ["N", 0.255, 0.3094, 0.0156]]}, "run_times": ["r²SCAN and HSE06 on the channel's crystal in our DFT code (8 atoms): 8 s on 16 vCPUs (Intel Xeon).", "melt and quench of the insulator on the channel with PET-MAD, 10 runs (295 atoms): 1,036 to 1,974 s each on 16 vCPUs (AMD EPYC, Intel Xeon).", "r²SCAN relaxation of the stack in our DFT code, 10 runs (391 atoms): 202 to 353 s each on 16 vCPUs (AMD EPYC, Intel Xeon).", "melt, quench and vibrations of the glass with PET-MAD, on its energy's gradient, 6 runs (123 atoms): 2,345 to 4,300 s each on 4 vCPUs (AMD EPYC, Intel Xeon).", "r²SCAN relaxation of the glass in our DFT code, 6 runs (123 atoms): 107 to 914 s each on 16 vCPUs (AMD EPYC, Intel Xeon).", "levels of the glass in our DFT code, once with HSE06 and twice with dielectric-dependent PBE0, 6 runs (123 atoms): 154 to 340 s each on 16 vCPUs (AMD EPYC, Intel Xeon)."]}